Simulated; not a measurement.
{"formula": "CuInO2", "space_group": "R-3m", "property": "point defect", "of": {"defect": "F on O's site"}, "method": {"name": "HSE06 supercell at one k-point, with the atoms held where r²SCAN left them after a search in PBEsol, and corrected for its size", "program": "VASP 6.6.1, with our DFT code for the band gap and the permittivities, and pydefect 0.10.1 for the correction", "known_error": "Twenty donors' levels were 0.13 eV from measured ones on average, but the eight deeper than 0.1 eV were 0.3 off and the worst 1.2."}, "notes": ["Charges from +1 to −1 were calculated, in a supercell of 64 atoms whose images lie 9.6 Å apart. There, at one mean-value k-point, away from Γ, VASP relaxed nine defect structures with PBEsol, and then, with r²SCAN, the best at each charge that the defect held. A relaxation stops, often at its first step in the second functional, once it is predicted to gain under 4 meV more in the first or 8 meV in the second, and that gain is counted. One that runs out of steps may have up to 50 meV left. The size correction (after Kumagai and Oba) uses a static permittivity of 6.7 to 9.0 by axis.", "Only the nearest neighbours are listed, so longer bonds may be left out.", "A shallow level's depth isn't the hybrid's own, since the model takes its mass and permittivity from the study in r²SCAN.", "The remaining notes are on the crystal's structure and ground state.", "r²SCAN binds monovalent Cu in oxides too weakly against divalent Cu and the metal, by about 0.1 eV for each Cu atom in our test against measurement. So it makes Cu₂O unstable against CuO and Cu, though the real one is stable.", "r²SCAN puts Cu's and Ag's filled d levels too high, so such a compound's gap is typically 0.8 to 1.5 eV too narrow, and can close."], "caution": "Some of these results are doubtful; see the notes after them.", "structure": {"cell": {"a": 3.307, "c": 17.318}, "sites": [["Cu", "3a", 0, 0, 0], ["In", "3b", 0, 0, 0.5], ["O", "6c", 0, 0, 0.1056]], "relaxed_in": "r²SCAN", "starting_structure": "a measured one from the Crystallography Open Database"}, "values": {"host_band_gap_eV": 1.69, "stable_charges": [1, 0], "transition_levels": [{"charges": "+1/0", "above_valence_band_eV": 1.59, "below_conduction_band_eV": 0.1, "kind": "shallow donor"}]}, "ground_state": {"method": "r²SCAN", "program": "our DFT code", "energy_above_hull_meV_per_atom": 21, "magnetic_order": "none"}, "notes_on_the_results": {"notes": ["VASP then ran HSE06 on two of the defect's structures and on the perfect cell, with the atoms held. Those are the states that were stable in r²SCAN or might become so, and the hybrid hasn't tested any other charge. The valence-band top is the perfect cell's highest level, moved by r²SCAN's step from its k-point to the true top, and the gap of 1.7 eV is HSE06's by our DFT code.", "As the Fermi level rises through the gap, the defect's charge goes from +1 to 0. (+1/0) is shallow: no deeper state of its electron was found, and a hydrogen-like model with a calculated band mass of 0.5 free-electron masses binds it by roughly 0.1 eV. No negative state was found to be stable in the gap.", "Counting from the valence-band top, the study from r²SCAN's energies, in the same gap, has (+1/0) shallow, about 0.1 eV from the conduction-band bottom by a hydrogen-like model.", "At a charge of +1, it has 1 Cu at 1.88 Å and 3 In at 2.33 Å, where O had 1 Cu at 1.83 Å and 3 In at 2.18 Å.", "In HSE06 some of the charge is in a band at a charge of 0, so that state is left out.", "At a charge of −1 the extra electrons spread widely from each of the search's usual starting structures that settled in PBEsol, whose conduction band lies too low. So four distorted starting structures were relaxed again at a k-point where that band lies 0.74 eV higher. The lowest structure that kept those electrons localised was relaxed in r²SCAN at the usual k-point, and kept them there too.", "These further numbers aren't settled. A state at a charge of 0 isn't counted, since some of the charge is in a band. If it is counted, then by HSE06's own states, at +1 and 0, (+1/0) lies 0.16 eV inside the conduction band. The energy of so spread an electron depends on the cell. At its one k-point, the perfect crystal's lowest empty level lies 0.63 eV above the conduction-band bottom, and the electron gains up to 0.15 eV by exchange with itself."]}, "run_times": {"this_property": ["Our DFT code, r²SCAN single point (4 atoms, 196 k-points): 5 s on 4 vCPUs (AMD EPYC).", "Our DFT code, HSE06 single point with band energies (4 atoms, 256 k-points, bands at 2 k-points): 20 s on 16 vCPUs (AMD EPYC).", "Our DFT code, r²SCAN single point with band energies (4 atoms, 432 k-points, bands at 4 k-points): 5 s on 4 vCPUs (AMD EPYC).", "Our DFT code, r²SCAN DFPT Γ-point phonons, permittivity and Born charges with their ground state (4 atoms, 500 k-points, further k-points of its own for the field's response): 23 s on 16 vCPUs (AMD EPYC).", "pydefect, finite-size charge corrections, 10 runs: 2 to 3 s each on 4 vCPUs (AMD EPYC), summing to 22 s.", "Its runs, timed or not, include those on the perfect crystal, and the semilocal search for the defect's structures."]}}